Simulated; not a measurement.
{"property": "adsorption energy", "adsorbate": "SiH3(NMe2)", "adsorbate_name": "(dimethylamino)silane", "adsorbate_formula": "C2H9NSi", "surface": "bare Ir(111)", "series": ["Adsorption of the dimethylaminosilanes on bare Ir(111), changing the number of amino groups", "Adsorption of the monoaminosilanes on bare Ir(111), changing the amino group", "Adsorption of SiH3(NMe2) on the close-packed faces of bare metals, changing the metal"], "definition": "The energy of the slab with one adsorbate, less those of the relaxed clean slab and the free adsorbate, so that a negative one means binding. It has no zero-point, thermal or spin–orbit term.", "method": "Plane-wave PAW DFT, with a dipole correction and Gaussian smearing of 0.2 eV, extrapolated to none. r²SCAN+rVV10 relaxed the slabs at a cutoff of 570 eV with a shifted 2×2 mesh, and their energies are single points with a shifted 3×3 mesh. rev-vdW-DF2 and vdW-DF2 each relaxed the lowest structure and its references again, with no search of its own (so a looser form may be lower in it) and with the slab scaled to its own lattice, at 510 eV (570 for vdW-DF2). The free adsorbate is in a box, at Γ with 0.01 eV of smearing, relaxed from a conformer that the learned potential OrbMol chose. The DFT code's cutoffs are the middle of a smooth edge, and its single points have its search for lower electronic states. The slab's runs have no spin.", "slab": "The slab was cut from the bulk crystal, with 4 atomic layers. The lowest 2 are held at the bulk's places. Its cell has 64 Ir, and one adsorbate on one side, which is 0.98 per nm².", "search": "The learned potential PET-MAD with D3 and another learned potential proposed poses from 240 starts and 48 further moves. DFT took a few steps in 9 trials, and went on to relax 5. The search was for the whole molecule, and didn't look for its reactions, whose products may lie much lower. Starts were put in contact, so a barrier may lie between the gas and a structure here.", "known_errors": "Against 21 measured energies of atoms, CH₃, CO and NO on late transition metals, most at a higher coverage than ours, r²SCAN+rVV10 failed our check. It missed them by 0.55 eV on average (23% of their mean), always binding too strongly, and changes between like cases by 0.14 eV (38%). The other methods' errors in the energies were 20% in rev-vdW-DF2, 8% in vdW-DF2 and 8% in RPBE. For CO and NO alone r²SCAN+rVV10's error was 51%, and it put CO on another site on 4 of 5 metals where it is measured on top. None of those adsorbates had Si. Against the RPA on its own structures, on Cu, Ru, Mo and TiN, r²SCAN+rVV10 bound molecules more strongly by 0.42 eV on average (44%, in 38 cases), and atoms and radicals by 0.45 eV (12%, in 17). rev-vdW-DF2 did so by 21% and 13%. In 70 random cases, two searches that were at least as thorough as this one differed by over 0.05 eV in five (by up to 1.2 eV, or about 50%), and in a sixth only one of them found a minimum with the molecule whole. So a lower structure is missed in a few per cent or more. In 25 cases, 1.3 to 2 times the area moved the energy by 0.02 eV on average (1%), and 0.19 at most. On ten metallic faces two more held layers moved CO's and O's energies by 0.06 eV on average (2%), and by 0.13 at most. ", "outcome": "No start stayed whole when DFT relaxed it, even one that began with no bond to the surface, so there is no value for the whole adsorbate. The rest is for the lowest product of those starts or of the same at other sites, which needn't be the lowest that there is.", "energy_of_that_product_eV": {"r²SCAN+rVV10": -4.2}, "in_r²SCAN+rVV10": {"geometry": {"about": "A bond here is a distance within 0.4 Å of the sum of two covalent radii, or 0.3 Å with H.", "binding": "It is split into C2H6NSi (bonded to the surface's Ir) and 3 × H (bonded to the surface's Ir). Within the adsorbate 3 Si–H bonds opened.", "bonds_to_the_surface": {"adsorbate Si (which had bonds to 3 H and 1 N) to surface Ir": {"ang": [2.29, 2.31, 2.31], "bond_index_ICOBI": [0.58, 0.52, 0.52]}, "adsorbate H (which had bonds to 1 Si) to surface Ir": {"ang": [1.59, 1.59, 1.82, 1.91, 1.92], "bond_index_ICOBI": [0.52, 0.52, 0.25, 0.2, 0.2]}}, "height_of_its_lowest_Si_over_the_outermost_Ir_ang": 1.73, "its_most_changed_bonds_free_and_adsorbed_ang": {"Si–N": [[1.717, 1.682]]}, "largest_move_in_the_slab_but_for_H_ang": {"Ir": 0.22}, "shortest_distance_to_its_periodic_images_ang": 6.19}, "rVV10's_term_within_the_whole_eV": -0.49, "bader_charges_e": {"net_on_the_adsorbate's_atoms": 1.36, "at_its_closest_bonds_before_and_after": {"adsorbate Si (which had bonds to 3 H and 1 N)": [2.9, 2.36], "adsorbate H (which had bonds to 1 Si)": [-0.7, -0.07], "surface Ir": [-0.07, -0.49]}}, "dipole_of_the_free_adsorbate_debye": 1.03, "work_function_clean_and_covered_eV": [5.63, 4.31], "d_band_centre_of_the_clean_site_from_the_fermi_level_eV": {"Ir": -2.32}, "structure": {"about": "In Å, from the slab's nearest atom, with z along the outward normal.", "cell_ang": [[10.844, 0.0, 0.0], [-5.422, 9.391, 0.0], [0.0, 0.0, 28.0]], "adsorbate": ["Si -0.05 -1.70 1.57", "H 0.12 0.55 1.49", "H -2.72 -3.24 0.88", "H 1.99 -2.65 1.49", "C 0.39 -2.86 4.02", "N -0.08 -1.72 3.25", "C -0.82 -0.73 4.03", "H -0.45 -3.37 4.51", "H 1.10 -2.54 4.78", "H 0.89 -3.58 3.37", "H -1.68 -1.19 4.52", "H -0.17 -0.30 4.80", "H -1.17 0.07 3.38"], "nearest_atoms_of_the_slab": ["Ir 0.00 0.00 0.00", "Ir 1.45 -2.50 0.00", "Ir -1.40 -2.47 -0.12", "Ir -2.71 -4.84 -0.17", "Ir -4.11 -2.43 -0.17", "Ir 4.10 -2.45 -0.20", "Ir 1.38 2.27 -0.20", "Ir -1.37 2.28 -0.20", "Ir 2.73 -4.82 -0.20", "Ir 2.75 -0.08 -0.20", "Ir -5.43 -4.81 -0.20", "Ir 0.01 -4.84 -0.20", "Ir -2.75 -0.07 -0.19", "Ir -4.06 -4.02 -2.36", "Ir -2.70 -1.67 -2.36", "Ir -1.34 -4.01 -2.36"]}}, "as_the_other_functionals_relaxed_it": {"rev-vdW-DF2": {"lattice_longer_by_percent": 0.6, "bond_from_its_Si_to_Ir_ang": 2.31}, "vdW-DF2": {"lattice_longer_by_percent": 4.0, "bond_from_its_Si_to_Ir_ang": 2.35}}, "orbital_levels_from_the_vacuum_eV": {"about": "An empty level within 1.2 eV of the vacuum is left out.", "r²SCAN+rVV10": {"free_adsorbate": {"highest_filled": -5.36}}}, "runs_below": "They are those on the slab with its adsorbate, and any that ran out of memory. The references' had like inputs, and are left out with their warnings. The first steps were stopped after six on purpose, which the DFT code can call a failure.", "run_times": ["relaxations with a learned potential, and not DFT (77 atoms): 31 s on one shared H100.", "search for poses with the learned potential PET-MAD-S 1.6.0 and D3 (77 atoms): 1,574 s on 16 vCPUs (AMD EPYC).", "r²SCAN+rVV10 first steps from several poses in the DFT code, 3 runs (77 atoms): 213 to 1,016 s each on 8 vCPUs (AMD EPYC, Intel Xeon).", "r²SCAN+rVV10 relaxation, 4 runs (77 atoms): 267 to 1,485 s each on 8 vCPUs (AMD EPYC).", "r²SCAN+rVV10 single point, 2 runs (77 atoms): 558 to 1,118 s each on 8 vCPUs (AMD EPYC).", "rev-vdW-DF2 relaxation (77 atoms): 205 s on 8 vCPUs (AMD EPYC).", "rev-vdW-DF2 single point (77 atoms): 181 s on 8 vCPUs (AMD EPYC).", "vdW-DF2 relaxation (77 atoms): 351 s on 8 vCPUs (AMD EPYC).", "vdW-DF2 single point (77 atoms): 137 s on 8 vCPUs (AMD EPYC)."]}